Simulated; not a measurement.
{"material": "amorphous SiO₂/largely crystalline HfO₂ with an oxide layer of 75% Sc and 25% Sm", "family": "dipole layers between amorphous silica and largely crystalline hafnia", "design": {"dopant": "Sm", "codopant": "Sc", "share": 75}, "added_cations_1e14_per_cm2": {"Sc": 5.44, "Sm": 1.81}, "method": "Learned potentials made this structure. NEP89 quenched the two films, and PET-MAD relaxed them, and then, with every mass set to 25 u, melted the middle of the stack at 5000 K, held it at 3200 K for 4.5 ps, cooled it to 1400 K in 9 ps and then to 100 K, and relaxed it. r²SCAN in our DFT code at 500 eV (PAW, Γ point, dipole correction) then relaxed it for up to 12 steps, towards 0.12 eV/Å. Atoms tagged 0 stayed where the potentials put them, and those tagged 2 moved as one body. The undoped stacks' and crystalline oxides' values were calculated beforehand in our DFT code, with the same PAW files. A threshold shift is the vacuum step of a blank, which is the same stack with a layer of HfO₂, less this stack's. The learned potential is poor for open 4f shells, so it melted Y in place of Sm, and only the DFT relaxation tells the two apart. There Sm is trivalent, with its 4f electrons held in the core, so their levels are left out of the gap.", "check_against_measurements": "This method missed its check: for six elements, differences between mean shifts were 0.32 V off, where 0.25 was allowed and predicting no change gives 0.44. That supports a large change's direction, and not its size. The other quantities are unchecked. Measured with Sc alone, in other stacks: −0.05 V for a whole film of its oxide, with fixed charge taken out (Adachi et al., ECS Transactions 11(4), 157, 2007). No measured shift was compared for Sm.", "limits": "There is no silicon channel, gate metal or fixed charge, and the layer was put at the interface by hand. The potentials have no explicit long-range electrostatics. PET-MAD's energies favour large dipoles more than r²SCAN's do, so it probably exaggerates differences between layers. The slab's free faces can set its gap. The melt's height is fixed by an assumed volume for each oxide, which the added thickness mostly repeats.", "note": "This is one small glass. Its step scatters from glass to glass by 0.6 to 1.2 V, depending on the layer, so only the mean of many is a prediction. A state's shares are as our DFT code divides it among the atoms, and another division would give other shares.", "caution": "Some of these results are doubtful; see the notes after them.", "zero_of_the_shifts": "The blank only adds HfO₂ to HfO₂, which should shift nothing, yet its vacuum step lies 0.26 ± 0.05 V from that of the stack with no layer, for an unknown cause. So the zero of these shifts is unsure by about that much, and those from the blank were mostly more negative than the measured ones. This layer's mean shift is negative from the blank and positive from the stack with no layer, so the calculation doesn't show which way it moves a threshold.", "threshold_shift_of_all_cells_V": {"mean": -0.193, "standard_error": 0.064, "cells": 128, "mean_from_the_stack_with_no_layer": 0.072}, "r2SCAN": {"vacuum_step_hafnia_less_silica_eV": -1.458, "slab_gap_eV": 4.148, "highest_filled_state_shares": {"Si": 0.0, "O": 0.94, "Hf": 0.05, "Sc": 0.01, "Sm": 0.0}, "lowest_empty_state_shares": {"Si": 0.0, "O": 0.41, "Hf": 0.55, "Sc": 0.04, "Sm": 0.0}, "threshold_shift_V": -0.168, "largest_force_left_eV_per_angstrom": 0.09, "dopants": {"Sc": {"effective_coordination_number": 5.38, "oxygen_bond_angstrom": 2.113, "share_of_its_oxygens_on_Si": 0.25, "share_of_its_oxygens_on_Hf": 0.67}, "Sm": {"effective_coordination_number": 5.66, "oxygen_bond_angstrom": 2.336, "share_of_its_oxygens_on_Si": 0.45, "share_of_its_oxygens_on_Hf": 0.45}}, "Si_O_Si_bridges": 42, "oxygens_on_one_Si": 12, "O_O_bonds": 0}, "structure_from_the_learned_potentials": {"cell_angstrom": [10.5, 10.5, 29.0], "elements": "Si Si O O Si O O Si O Si Si Si O O O O Si Si O O O O Si O O O O O Si O Si O O O O O Si O Si O Si O O O O O O O O O Si O Si Si Si Si O Si O O O O O Si Si O O O O O O Si O O O O O O Hf O O O O O Hf O O Hf O Hf O O Hf O O O Hf Hf O Hf Hf O O Hf O O O O Hf Hf O Hf Hf Hf O O O O Hf O O O O O O O Hf O Hf Hf O O Hf O O O O Hf Hf Hf O Hf O O O Sc O Sc O O O O O Sc Sc O Sc Sm O O O Sc O Sm", "tags": "10011110111001011101001010100101101010011100011111101000111000010011101011221221211222222111112112122221121222212121111222111111212221212121112211111111111111111111", "positions_angstrom": [[7.577, 2.308, 11.726], [10.06, 7.42, 6.396], [2.42, 7.739, 7.535], [3.534, 7.967, 9.832], [0.707, 0.316, 13.843], [0.618, 3.61, 9.488], [6.116, 5.694, 10.095], [6.4, 3.985, 6.943], [5.788, 10.233, 10.831], [2.219, 2.126, 12.027], [6.254, 10.058, 16.375], [7.18, 6.887, 6.09], [9.618, 8.591, 7.448], [0.93, 1.618, 12.913], [2.889, 2.609, 8.459], [0.81, 9.622, 10.18], [1.01, 4.557, 10.756], [7.433, 4.832, 9.675], [6.654, 5.325, 6.0], [1.742, 5.969, 10.417], [2.307, 5.9, 5.739], [6.117, 7.909, 5.36], [5.029, 5.1, 11.146], [0.992, 3.598, 6.933], [4.175, 4.131, 10.124], [8.722, 7.001, 5.53], [9.951, 7.708, 11.293], [6.251, 1.048, 8.507], [8.091, 9.01, 7.813], [3.511, 2.184, 12.983], [3.432, 8.661, 8.385], [2.271, 1.183, 10.673], [10.043, 0.519, 14.998], [0.709, 1.144, 8.38], [7.486, 3.612, 10.749], [4.889, 4.062, 7.512], [9.262, 6.265, 11.417], [2.571, 5.163, 8.213], [4.986, 8.916, 5.984], [2.011, 8.037, 11.944], [1.676, 0.272, 9.43], [0.192, 9.644, 12.849], [0.806, 8.001, 5.492], [0.138, 6.085, 7.157], [6.625, 2.439, 6.362], [7.671, 0.385, 16.115], [7.998, 1.171, 10.631], [8.302, 6.307, 12.739], [10.26, 5.01, 11.682], [8.623, 5.889, 9.97], [2.827, 7.045, 10.955], [2.778, 10.134, 8.378], [0.615, 8.78, 11.556], [1.266, 2.675, 8.268], [3.678, 4.028, 8.579], [6.469, 0.862, 6.882], [4.009, 6.248, 11.72], [5.978, 10.473, 12.458], [8.459, 2.766, 13.017], [7.447, 4.266, 8.142], [7.717, 10.283, 6.826], [4.834, 8.659, 7.591], [3.55, 8.438, 5.298], [6.928, 0.253, 9.8], [1.484, 5.181, 6.988], [7.299, 7.582, 7.576], [1.961, 3.68, 11.7], [7.814, 9.49, 9.308], [6.014, 8.624, 15.624], [5.354, 0.035, 5.957], [4.662, 10.285, 13.353], [2.321, 7.546, 5.92], [1.098, 9.626, 17.936], [3.517, 8.196, 17.124], [3.627, 4.34, 23.651], [6.072, 7.834, 23.699], [8.732, 2.637, 17.102], [6.392, 6.082, 21.887], [7.509, 0.834, 22.166], [4.99, 0.512, 16.143], [3.671, 6.079, 21.69], [3.282, 5.754, 18.596], [9.082, 9.602, 18.388], [8.926, 9.582, 21.69], [7.509, 4.333, 22.173], [8.88, 7.834, 23.647], [3.626, 0.835, 23.642], [2.26, 7.831, 22.168], [6.067, 0.83, 23.692], [3.012, 4.026, 17.204], [4.556, 8.103, 19.731], [9.991, 7.129, 18.986], [10.049, 4.262, 17.061], [9.94, 1.268, 19.365], [8.873, 0.836, 23.643], [1.222, 5.583, 17.203], [3.75, 0.996, 14.645], [10.174, 6.082, 23.276], [6.504, 5.976, 14.932], [2.26, 4.333, 22.173], [4.925, 9.58, 23.27], [6.391, 2.584, 21.884], [1.146, 9.583, 21.888], [6.856, 4.049, 17.065], [4.976, 4.597, 16.81], [6.071, 4.329, 23.702], [8.622, 8.084, 16.319], [8.919, 2.587, 21.69], [4.922, 6.08, 23.278], [2.257, 0.834, 22.171], [3.67, 2.59, 21.692], [4.89, 6.087, 19.662], [7.512, 7.832, 22.172], [5.126, 2.318, 19.709], [1.141, 6.081, 21.881], [1.792, 0.671, 20.042], [5.681, 4.28, 19.984], [7.354, 7.975, 20.054], [1.084, 2.595, 19.405], [8.878, 4.34, 23.648], [3.673, 9.58, 21.686], [1.14, 2.582, 21.881], [7.011, 0.838, 20.097], [9.339, 4.133, 15.119], [1.982, 4.293, 20.178], [8.37, 5.381, 17.508], [0.152, 9.857, 19.713], [4.453, 0.321, 19.347], [10.172, 9.581, 23.277], [8.186, 7.416, 18.238], [0.822, 7.83, 23.698], [0.816, 0.834, 23.7], [4.922, 2.582, 23.277], [10.3, 4.289, 19.122], [0.82, 4.33, 23.698], [6.168, 6.553, 18.1], [3.629, 7.833, 23.641], [10.096, 9.483, 16.484], [10.171, 2.583, 23.275], [1.124, 6.001, 19.36], [1.82, 7.96, 19.997], [5.937, 9.532, 19.804], [6.396, 9.581, 21.879], [8.919, 6.084, 21.69], [2.052, 0.039, 14.695], [3.069, 9.263, 18.815], [6.412, 2.434, 18.165], [8.101, 1.06, 18.337], [1.178, 2.928, 17.406], [6.551, 9.613, 17.925], [5.684, 4.497, 12.495], [3.397, 2.916, 15.545], [3.462, 2.791, 18.683], [7.835, 4.629, 13.831], [5.096, 6.915, 16.382], [3.472, 6.034, 15.331], [8.514, 2.062, 15.084], [7.602, 7.893, 14.279], [6.758, 3.295, 15.174], [6.314, 1.605, 12.5], [0.627, 8.226, 15.474], [2.097, 7.2, 16.176], [7.165, 9.553, 13.043], [4.665, 4.363, 14.417]]}, "structure_after_r2SCAN": {"cell_angstrom": [10.5, 10.5, 29.0], "elements": "Si Si O O Si O O Si O Si Si Si O O O O Si Si O O O O Si O O O O O Si O Si O O O O O Si O Si O Si O O O O O O O O O Si O Si Si Si Si O Si O O O O O Si Si O O O O O O Si O O O O O O Hf O O O O O Hf O O Hf O Hf O O Hf O O O Hf Hf O Hf Hf O O Hf O O O O Hf Hf O Hf Hf Hf O O O O Hf O O O O O O O Hf O Hf Hf O O Hf O O O O Hf Hf Hf O Hf O O O Sc O Sc O O O O O Sc Sc O Sc Sm O O O Sc O Sm", "tags": "10011110111001011101001010100101101010011100011111101000111000010011101011221221211222222111112112122221121222212121111222111111212221212121112211111111111111111111", "positions_angstrom": [[7.353, 2.287, 11.613], [10.06, 7.42, 6.396], [2.42, 7.739, 7.535], [3.514, 7.966, 9.833], [0.439, 0.35, 13.734], [0.6, 3.61, 9.475], [6.096, 5.748, 10.045], [6.4, 3.985, 6.943], [5.636, 10.146, 10.697], [2.088, 2.135, 11.981], [5.894, 9.906, 16.119], [7.18, 6.887, 6.09], [9.618, 8.591, 7.448], [0.796, 1.688, 12.885], [2.889, 2.609, 8.459], [0.779, 9.535, 10.072], [0.97, 4.58, 10.729], [7.403, 4.852, 9.641], [6.654, 5.325, 6.0], [1.707, 5.985, 10.391], [2.307, 5.9, 5.739], [6.117, 7.909, 5.36], [5.004, 5.14, 11.076], [0.992, 3.598, 6.933], [4.158, 4.142, 10.108], [8.722, 7.001, 5.53], [9.864, 7.672, 11.295], [6.251, 1.048, 8.507], [8.091, 9.01, 7.813], [3.385, 2.204, 12.93], [3.432, 8.661, 8.385], [2.16, 1.159, 10.667], [9.709, 0.531, 14.807], [0.709, 1.144, 8.38], [7.413, 3.599, 10.656], [4.889, 4.062, 7.512], [9.192, 6.217, 11.376], [2.571, 5.163, 8.213], [4.986, 8.916, 5.984], [1.925, 8.047, 11.926], [1.637, 0.235, 9.404], [0.018, 9.74, 12.644], [0.806, 8.001, 5.492], [0.138, 6.085, 7.157], [6.625, 2.439, 6.362], [7.345, 0.209, 15.932], [7.891, 1.112, 10.629], [8.103, 6.196, 12.576], [10.222, 5.001, 11.662], [8.625, 5.866, 9.897], [2.774, 7.066, 10.95], [2.778, 10.134, 8.378], [0.524, 8.764, 11.481], [1.266, 2.675, 8.268], [3.678, 4.028, 8.579], [6.469, 0.862, 6.882], [3.967, 6.253, 11.71], [5.679, 10.545, 12.304], [8.149, 2.682, 12.953], [7.447, 4.266, 8.142], [7.717, 10.283, 6.826], [4.834, 8.659, 7.591], [3.55, 8.438, 5.298], [6.856, 0.191, 9.778], [1.484, 5.181, 6.988], [7.299, 7.582, 7.576], [1.933, 3.713, 11.675], [7.783, 9.452, 9.31], [5.546, 8.559, 15.285], [5.354, 0.035, 5.957], [4.332, 10.302, 13.136], [2.321, 7.546, 5.92], [0.589, 9.467, 17.633], [3.01, 8.097, 16.836], [3.063, 4.187, 23.341], [5.508, 7.681, 23.389], [8.292, 2.557, 16.911], [5.828, 5.929, 21.577], [6.945, 0.681, 21.857], [4.701, 0.459, 15.97], [3.107, 5.926, 21.38], [2.828, 5.614, 18.385], [8.57, 9.482, 18.145], [8.362, 9.429, 21.38], [6.945, 4.18, 21.863], [8.316, 7.682, 23.338], [3.062, 0.682, 23.332], [1.696, 7.678, 21.858], [5.503, 0.677, 23.382], [2.53, 3.903, 17.034], [4.04, 7.966, 19.431], [9.49, 7.086, 18.794], [9.565, 4.179, 16.824], [9.431, 1.106, 19.117], [8.31, 0.683, 23.333], [0.732, 5.529, 16.976], [3.419, 0.918, 14.546], [9.61, 5.929, 22.966], [6.067, 5.946, 14.686], [1.696, 4.18, 21.863], [4.361, 9.427, 22.96], [5.827, 2.431, 21.574], [0.582, 9.43, 21.579], [6.3, 4.038, 16.935], [4.439, 4.554, 16.485], [5.507, 4.176, 23.392], [8.149, 7.98, 16.096], [8.355, 2.434, 21.38], [4.359, 5.928, 22.968], [1.693, 0.681, 21.861], [3.106, 2.437, 21.382], [4.444, 5.979, 19.391], [6.948, 7.679, 21.862], [4.683, 2.161, 19.415], [0.577, 5.929, 21.571], [1.286, 0.503, 19.737], [5.316, 4.154, 19.613], [6.771, 7.77, 19.772], [0.509, 2.451, 19.165], [8.314, 4.187, 23.338], [3.109, 9.427, 21.376], [0.576, 2.43, 21.571], [6.485, 0.691, 19.796], [8.954, 4.073, 14.921], [1.478, 4.143, 19.867], [7.905, 5.308, 17.272], [-0.346, 9.63, 19.421], [3.974, 0.174, 19.014], [9.609, 9.429, 22.968], [7.687, 7.306, 17.971], [0.258, 7.677, 23.388], [0.252, 0.681, 23.39], [4.358, 2.43, 22.967], [9.772, 4.191, 18.906], [0.257, 4.177, 23.388], [5.677, 6.366, 17.769], [3.066, 7.68, 23.331], [9.586, 9.428, 16.221], [9.607, 2.43, 22.965], [0.607, 5.876, 19.101], [1.306, 7.852, 19.708], [5.43, 9.383, 19.489], [5.832, 9.428, 21.569], [8.356, 5.931, 21.38], [1.733, -0.057, 14.613], [2.561, 9.148, 18.529], [5.942, 2.298, 17.871], [7.654, 0.974, 18.095], [0.69, 2.836, 17.198], [6.096, 9.333, 17.635], [5.631, 4.446, 12.377], [2.929, 2.762, 15.404], [3.045, 2.661, 18.434], [7.385, 4.59, 13.697], [4.602, 6.851, 16.038], [2.97, 6.052, 14.984], [8.084, 2.009, 14.921], [7.275, 7.862, 13.996], [6.349, 3.262, 15.044], [5.957, 1.678, 12.199], [0.062, 8.173, 15.147], [1.577, 7.152, 15.856], [6.91, 9.768, 12.989], [4.142, 4.271, 14.121]]}, "notes_on_the_results": {"known_limit": "Where our DFT code holds a lanthanide's 4f shell in the core, it uses pslibrary's PAW files with an added f projector. That projector was set by agreement with VASP, so a repeat in VASP isn't wholly independent. "}, "run_times": ["melt and quench of 2 cells with the learned potential PET-MAD, 64 runs (164 atoms): 2,531 to 5,647 s each on 4 vCPUs (AMD EPYC, Intel Xeon).", "r²SCAN relaxation in our DFT code, 128 runs (164 atoms): 131 to 772 s each on 16 vCPUs (AMD EPYC, Intel Xeon).", "HSE06 single point in our DFT code, 4 runs (164 atoms): 539 to 1,003 s each on 16 vCPUs (AMD EPYC, Intel Xeon)."]}